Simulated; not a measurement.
{"formula": "SrLaMnO4", "space_group": "I4mm", "property": "magnetic ground state among collinear orders", "method": {"name": "r²SCAN+U (U = 1.7 eV on Mn)", "program": "dft", "known_error": "On oxides and halides with a U in our tests, it told rightly whether a magnet has a net moment or is an antiferromagnet in 158 of 184, missed measured ordered moments by 0.3 μB on average, and gave an order to 10 of 11 that really have none. Its competing phases and elements may have used one too. Put on one zero, their energies agreed within 0.13 meV per atom in nine of ten, but about one magnetic run in fifty ended in another state."}, "notes": ["The moments are spins alone, and a site's is that within a sphere whose radius is about 0.4 of its atom's shortest bond.", "The polarisation is averaged over about 0.1 eV."], "caution": "Some of these results are doubtful; see the notes after them.", "structure": {"cell": {"a": 3.847, "c": 12.774}, "sites": [["Sr", "2a", 0, 0, 0], ["La", "2a", 0, 0, 0.2856], ["Mn", "2a", 0, 0, 0.639], ["O", "2a", 0, 0, 0.4682], ["O", "2a", 0, 0, 0.8093], ["O", "4b", 0, 0.5, 0.1469]], "relaxed_in": "r²SCAN+U (U = 1.7 eV on Mn)", "starting_structure": "a calculated one from the Alexandria database"}, "values": {"magnetic_order": "ferromagnetic", "kind_of_order_is_decided_in_this_method": false, "net_moment_μB_per_formula_unit": 4.0, "magnetisation_T": 0.49, "site_moments_μB": {"Mn": 3.39}, "spin_polarisation_at_fermi_level_percent": 100, "whole_band_gap_of_the_insulating_spin_eV": 3.72, "list_of_orders": [{"order": "parallel spins", "energy_meV_per_magnetic_atom": 0}, {"order": "spins opposed in none of the Mn–Mn pairs at 3.84 Å and all at 6.97 Å", "energy_meV_per_magnetic_atom": 1.7}, {"order": "spins opposed in 1/4 of the Mn–Mn pairs at 3.84 Å and 1/4 at 6.97 Å", "energy_meV_per_magnetic_atom": 43}, {"order": "spins opposed in half of the Mn–Mn pairs at 3.84 Å and half at 6.97 Å", "energy_meV_per_magnetic_atom": 81}, {"order": "spins opposed in all of the Mn–Mn pairs at 3.84 Å and half at 6.97 Å", "energy_meV_per_magnetic_atom": 120}]}, "measured": ["Measured on SrLaMnO4 (K2NiF4 type, I4/mmm): ordered moment 3.3 μB (for Mn, neutron diffraction).", "Measured on SrLaMnO4 (alloy, I4/mmm): ordered moment 3.3 μB (for Mn, powder neutron diffraction)."], "ground_state": {"method": "r²SCAN+U", "program": "dft", "energy_above_hull_meV_per_atom": 1}, "notes_on_the_results": {"notes": ["By their coarse meshes of k-points, the list's energies can be several meV off.", "The magnetic order is undecided, since the lowest states are too close to rank with confidence. One of them has opposed spins and no net moment, and the values are for another. The pairs that O bridges at over 140° are Mn–O–Mn at 3.85 Å (174°).", "This is the lowest state found from five collinear starts. The list's distances and energies, per Mn, are from rougher runs with fewer k-points, on the structure relaxed from parallel spins. With the two compared states relaxed and with the full k-points, the best other state lies 1.8 meV per Mn higher.", "The Mn ions lie on a symmetry axis and, by a rough count from the net moment, may have their d level partly filled, and no run started from a Jahn–Teller distortion that alternates from ion to ion. So r²SCAN+U could have missed a gap that needs such a distortion, or an order of the orbitals or charges.", "The electrons with a U may settle in several states, and this is the lowest that a search found in this cell.", "It is a half-metal, with its gap in the minority spin.", "The crystal comes out as a metal with its U, which suits insulators: a U favours moments, and an order of charges or orbitals that would open a gap can be missed."]}}